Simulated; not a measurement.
{"formula": "Cm4Se7S", "space_group": "P1", "property": "band gap", "method": {"name": "HSE06, without phonons or spin–orbit coupling, but for the values that name the coupling", "program": "dft", "known_error": "We have no test on such magnets, and in our tests on four magnetic dioxides of actinides HSE06 missed the measured gap by 0.3 eV on average."}, "notes": ["Whether the gap is direct is judged in the zone of the magnetic cell, which is twice as large as the crystal's primitive cell and folds its bands.", "That is with the moments along c, and is only an estimate, since a magnet's band edges may be other states in the two methods.", "The remaining notes are on the crystal's structure and ground state.", "Nearly all the compounds of Cm from which the hull is built are copies of like elements' compounds, so a missing competing phase is likelier than usual.", "r²SCAN can choose the wrong magnetic order, or give one to a crystal that really has none."], "structure": {"cell": {"a": 4.13, "b": 8.326, "c": 8.355, "alpha": 90.15, "beta": 90.03, "gamma": 89.95}, "sites": [["Cm", "1a", 0, 0, 0], ["Cm", "1a", 0.0499, 0.4997, 0.0101], ["Cm", "1a", 0.4845, 0.7613, 0.5611], ["Cm", "1a", 0.5605, 0.249, 0.5601], ["Se", "1a", 0.0313, 0.5016, 0.6524], ["Se", "1a", 0.0909, 0.2445, 0.2868], ["Se", "1a", 0.4599, 0.0077, 0.2802], ["Se", "1a", 0.5145, 0.753, 0.9146], ["Se", "1a", 0.5306, 0.2513, 0.9145], ["Se", "1a", 0.583, 0.5099, 0.2829], ["Se", "1a", 0.951, 0.7474, 0.2862], ["S", "1a", 0.0114, 0.0008, 0.6511]], "relaxed_in": "r²SCAN", "starting_structure": "a guess, made by putting other elements into another crystal's structure, with its cell estimated from like compounds, by learned potentials and a fit to DFT's volumes"}, "values": {"band_gap_eV": 0.56, "gap_type": "indirect", "least_direct_gap_eV": 1.57, "band_gap_with_spin_orbit_eV": 0.53}, "ground_state": {"method": "r²SCAN", "program": "dft", "energy_above_hull_meV_per_atom": 8, "band_gap_eV": 0.38, "band_gap_with_spin_orbit_eV": 0.35, "magnetic_order": "antiferromagnetic"}, "notes_on_the_results": {"notes": ["The gap with spin–orbit coupling is HSE06's, less the 0.03 eV that the coupling takes from the gap in r²SCAN on this structure."]}, "run_times": {"this_property": ["HSE06 single point with band energies, 2 runs (24 atoms, 18 k-points, bands at 6 k-points, spin-polarised): 12 to 18 min each on 32 vCPUs.", "PBEsol+U single point, 2 runs (24 atoms, 6 k-points, spin-polarised): 44 s to 2.1 min each on 4 vCPUs.", "PBEsol+U search for the lowest filling of the orbitals (24 atoms, 6 k-points, spin-polarised, light settings): 93 s on 4 vCPUs (Intel Xeon).", "Together these used 16 vCPU-hours."]}}